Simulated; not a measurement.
{"formula": "Na3Au2Sn4", "space_group": "C2/m", "property": "orbital make-up of the electronic states", "method": {"name": "r²SCAN, with Löwdin's projections of the states", "program": "our DFT code", "known_error": "In our tests on 61 crystals, our DFT code and VASP agreed within 0.05 eV on a centre and 1 point on a share nine times in ten, but another choice of orbitals often changes a share by 10 to 60% of itself, and typically moves a centre by 0.1 eV, or by 0.3 for an early metal's d and 0.7 for a metal's p."}, "notes": ["Our DFT code projects the states on free atoms' orbitals, made orthogonal by Löwdin's method, and our own script averages over energy, so counts and shares are approximate.", "A shell's centre is the mean energy of the middle 80% of its filled states, over all its element's atoms, and its marks are the means around their 10% and 90% points. Its count includes its share of the bonds, so a formally empty shell has one too.", "Energies are from the Fermi level, and states are counted down to −12 eV, or −17 for Sn 5s and Sn 5p. A shell may have gaps between its marks, so its centre is a mean and needn't be a level. Weight in a distant band can pull a mark far out, and the centre too.", "Densities of states are of both spins, and are converged to about 5%, except beside narrow peaks and in dips. Those at the Fermi level are averaged over about 0.1 eV, so beside a steep edge they take in its tail.", "The rest of the states lies in shells that aren't named, such as most elements' outer s, or in no orbital, as between the atoms. Most metals' empty p shells aren't projected on, so their neighbours' counts and shares take in part of that weight.", "These states are calculated without spin–orbit coupling, which would split Au 5d and Sn 5p."], "values": {"filled_shells": {"Au 5d": {"electrons_per_atom": 9.7, "centre_eV": -4.56, "lower_mark_eV": -5.3, "upper_mark_eV": -3.7}, "Sn 5s": {"electrons_per_atom": 1.5, "centre_eV": -7.44, "lower_mark_eV": -9.5, "upper_mark_eV": -2.7}, "Sn 5p": {"electrons_per_atom": 3.0, "centre_eV": -2.71, "lower_mark_eV": -6.3, "upper_mark_eV": -0.7}}, "states_at_the_fermi_level_per_eV_per_atom": 0.2, "mean_states_per_eV_per_atom_in_ranges_from_the_fermi_level": {"−1.5 to 0 eV": 0.35, "−0.3 to 0 eV": 0.21, "0 to 0.3 eV": 0.17, "0 to 1.5 eV": 0.28}, "shares_at_the_fermi_level_percent": {"Sn 5p": 71, "Sn 5s": 9, "Au 5d": 7, "the rest": 14}, "states_at_the_fermi_level_per_eV_per_atom_of_its_element": {"Au 5d": 0.059, "Sn 5s": 0.039, "Sn 5p": 0.31}}, "structure": {"cell": {"a": 11.301, "b": 4.654, "c": 9.316, "beta": 113.65}, "sites": [["Na", "2a", 0, 0, 0], ["Na", "4i", 0.314, 0, 0.3787], ["Au", "4i", 0.4036, 0, 0.7356], ["Sn", "4i", 0.0137, 0, 0.348], ["Sn", "4i", 0.2524, 0, 0.9018]], "relaxed_in": "r²SCAN", "starting_structure": "a calculated one from the Alexandria database"}, "ground_state": {"method": "r²SCAN", "program": "our DFT code", "energy_above_hull_meV_per_atom": 0, "magnetic_order": "none"}, "notes_on_the_results": {"notes": ["Within 1.5 eV of the Fermi level the density of states, per eV and atom and averaged over about 0.1 eV, is highest (0.56) at −1.35 eV. Within 1.5 eV of the Fermi level it is lowest (0.16) at +0.25 eV."]}, "run_times": {"this_property": ["Our DFT code, r²SCAN single point with density of states (9 atoms, 9×9×9 k-mesh, 16×16×16 k-mesh for the density of states): 2.5 min on 16 vCPUs (Intel Xeon)."]}}